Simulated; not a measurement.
{"formula": "ScTaO4", "space_group": "P2/c", "property": "point defect", "of": {"defect": "Ti on Ta's site"}, "method": {"name": "HSE06 supercell at one k-point, with the atoms relaxed from where r²SCAN left them after a search in PBEsol, and corrected for its size, with r²SCAN's changes of energy in a larger supercell of 240 atoms", "program": "VASP 6.6.1, with our DFT code for the band gap and the permittivities, and pydefect 0.10.1 for the correction", "known_error": "Only two deep acceptors' levels were checked, which were 0.06 and 0.13 eV deeper than measured; it binds localised holes less deeply than our study in r²SCAN, by up to 2 eV in the widest gaps; those tests had no larger supercell and no relaxation in the hybrid."}, "notes": ["Charges from +3 to −2 were calculated, in a supercell of 96 atoms whose images lie 11.2 Å apart. There, at one mean-value k-point, away from Γ, VASP relaxed 37 defect structures with PBEsol, and then, with r²SCAN, the best at each charge that the defect held. A relaxation stops, often at its first step in the second functional, once it is predicted to gain under 4 meV more in the first or 8 meV in the second, and that gain is counted. One that runs out of steps may have up to 50 meV left. The size correction (after Kumagai and Oba) uses a static permittivity of 19 to 28 by axis.", "Where Ti has a partly filled d or f shell, its levels are less sure, since its starting structures and spins are r²SCAN's, and a hybrid too can misplace such a shell.", "The remaining notes are on the crystal's structure and ground state.", "In a wide-gap oxide of Ti, V, Nb, Ta, Mo or W, the gap in r²SCAN is typically 0 to 15% below the measured edge of absorption, by our tests."], "caution": "Some of these results are doubtful; see the notes after them.", "structure": {"cell": {"a": 4.806, "b": 5.69, "c": 5.111, "beta": 91.41}, "sites": [["Sc", "2e", 0, 0.177, 0.25], ["Ta", "2f", 0.5, 0.6777, 0.25], ["O", "4g", 0.2358, 0.1159, 0.5944], ["O", "4g", 0.2824, 0.3932, 0.0646]], "relaxed_in": "r²SCAN", "starting_structure": "a calculated one from the Materials Project"}, "values": {"host_band_gap_eV": 5.82, "stable_charges": [3, 1, -1, -2], "transition_levels": [{"charges": "+3/+1", "above_valence_band_eV": 0.8, "below_conduction_band_eV": 5.02}, {"charges": "+1/-1", "above_valence_band_eV": 1.19, "below_conduction_band_eV": 4.63}, {"charges": "-1/-2", "above_valence_band_eV": 4.89, "below_conduction_band_eV": 0.94}]}, "ground_state": {"method": "r²SCAN", "program": "our DFT code", "energy_above_hull_meV_per_atom": 0, "magnetic_order": "none"}, "notes_on_the_results": {"notes": ["VASP then relaxed the perfect cell and seven of the defect's structures in HSE06, on the same lattice. The perfect cell's atoms moved by up to 0.01 Å, which gained 0.06 eV, and the defect's structures were given the same moves beforehand. The valence-band top is the perfect cell's highest level, moved by r²SCAN's step from its k-point to the true top. The gap of 5.82 eV is HSE06's by our DFT code on r²SCAN's structure, plus the 0.02 eV by which relaxing widened it at the cell's k-point. These values leave out spin–orbit coupling, which hardly changes the ground state's gap.", "With r²SCAN, VASP also relaxed the states that are stable or nearly so in a larger supercell, of 240 atoms whose images lie 15.4 Å apart, and corrected them likewise. That changed their energies by +0.06 eV at +3, −0.04 eV at +2, −0.03 eV at +1, 0.00 eV at 0, 0.00 eV at −1 and +0.03 eV at −2. HSE06 wasn't run in that cell, and its energies at those charges are given the same changes.", "As the Fermi level rises through the gap, the defect's charge goes from +3 to +1, then −1, then −2. (+3/+1) lies 0.80 eV above the valence-band top and 5.02 eV below the conduction-band bottom. It takes more than one electron at once (negative U), and there the charge +2 lies 0.21 eV higher. (+1/−1) lies 1.19 eV above the valence-band top and 4.63 eV below the conduction-band bottom. It takes more than one electron at once (negative U), and there the charge 0 lies 0.11 eV higher. (−1/−2) lies 4.89 eV above the valence-band top and 0.94 eV below the conduction-band bottom.", "Counting from the valence-band top, the study from r²SCAN's energies, in HSE06's gap of 5.80 eV on r²SCAN's structure, has (+3/+1) at 0.71 eV; (+1/0) unsettled at 0.92 eV; (0/−1) at 1.12 eV; (−1/−2) at 5.17 eV. That study's energy at a charge of 0 isn't plain r²SCAN's, whose self-interaction tends to spread a carrier. The trapped hole's energy is taken from its orbital, as calculated in the same structure without that carrier.", "At a charge of −1, it has 6 O at 1.84 to 2.17 Å, where Ta had 6 O at 1.89 to 2.13 Å. At a charge of −2, with one unpaired electron and 93% of the atoms' spin on one Ti, it has 6 O at 1.92 to 2.17 Å, where Ta had 6 O at 1.89 to 2.13 Å. At a charge of +1, it has 6 O at 1.77 to 2.27 Å, where Ta had 6 O at 1.89 to 2.13 Å, and lies 0.4 Å off the site, and one O atom has moved 1.1 Å off its site. At a charge of +3, it has 5 O at 1.80 to 2.09 Å, where Ta had 6 O at 1.89 to 2.13 Å (of which 1 O is now 2.28 Å away), and lies 0.5 Å off the site, and one O atom has moved 1.7 Å off its site.", "The defect's own relaxation in HSE06 gained 0.09 eV at +3, 0.20 eV at +2, 0.02 eV at +1, 0.02 eV at 0, 0.00 eV at −1 and 0.05 eV at −2. With self-interaction taken out, the study in r²SCAN traps a hole 1.12 eV from the valence-band top, at a charge of 0. Methods can differ by half an eV or more on such a carrier, even on one structure.", "The following capture's numbers are only for information, and aren't settled, since one of its two states isn't counted as stable. At a charge of 0 the defect can capture an electron from the conduction-band bottom, which frees 4.75 eV. The atoms then move, by 2.7 amu^½ Å in mass-weighted distance, and give 1.51 eV to phonons, so the emission peaks at 3.24 eV. Of that relaxation, 0.33 eV is the correction for the cell's size, mostly for the ions' polarisation beyond it. The motion and its forces are only those within the cell. By the forces that set off that motion, the phonons' mean energy is 55 meV, and so the Huang–Rhys factor is 27. That makes the band 0.68 eV wide at half its height in the cold, and 0.76 eV at 300 K. The two states' parabolas cross 1.7 eV up, which is the classical barrier to capture without light. Any error in HSE06's gap passes into these energies. This capture is at the level (0/−1), 1.07 eV above the valence-band top and 4.75 eV below the conduction-band bottom. That isn't among the levels above, since the state at a charge of 0 misses being stable by 0.11 eV where it comes nearest. In that state, with one unpaired electron and 80% of the atoms' spin on one O, it has 6 O at 1.81 to 2.17 Å, where Ta had 6 O at 1.89 to 2.13 Å, and lies 0.3 Å off the site.", "This Ti has no valence electron left to give once the defect's charge is −1, so at +1 and +3 the further holes are on the host's atoms, some of which may have formed a new bond. Only the nearest neighbours are listed, so longer bonds may be left out.", "In the study in r²SCAN, the last hole at a charge of +3 is bound hardly more deeply, if at all, than one that traps itself in the perfect crystal, which gains 0.59 eV with its self-interaction avoided. So it may belong or pass to the host, and that charge may not be stable. In such a compound of Ta, HSE06's gap may be too wide as well as too narrow, and the levels' depths err with it.", "The remaining notes are on the crystal's structure and ground state.", "Learned potentials relaxed some other structures of this formula and put them higher, and DFT didn't calculate them, so one may still be lower."]}, "run_times": {"this_property": ["Our DFT code, r²SCAN single point (12 atoms, 72 k-points): 14 s on 4 vCPUs (AMD EPYC 7R43).", "Our DFT code, HSE06 single point with band energies (12 atoms, 40 k-points, bands at 13 k-points): 68 s on 16 vCPUs (AMD EPYC).", "Our DFT code, r²SCAN single point with band energies (12 atoms, 144 k-points, bands at 4 k-points): 10 s on 4 vCPUs (AMD EPYC).", "Our DFT code, r²SCAN DFPT Γ-point phonons, permittivity and Born charges with their ground state (12 atoms, 72 k-points, further k-points of its own for the field's response): 18 s on 16 vCPUs (AMD EPYC).", "pydefect, finite-size charge corrections, 59 runs: 2 to 6 s each on 4 vCPUs, summing to 2.3 min.", "Its runs, timed or not, include those on the perfect crystal, and the semilocal search for the defect's structures."]}}